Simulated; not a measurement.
{"formula": "MgRh2P", "space_group": "Pnma", "property": "relaxed structure and formation energy", "method": {"name": "r²SCAN", "program": "dft", "known_error": "On compounds other than oxides and halides in our tests, it missed measured formation enthalpies by 0.06 eV per atom and volumes by 1.6% on average. Its competing phases and elements may have used any of our builds. Put on one zero, their energies agreed within 0.13 meV per atom in nine of ten, but about one magnetic run in fifty ended in another state."}, "notes": ["A learned potential took the relaxation's first steps, and DFT finished it. No distortion of lower symmetry was looked for, except any that an order of spins or orbitals brings, so the crystal may be unstable against one.", "The hull is built from a list of measured and predicted phases of these elements, in the same method. Most of those were relaxed by a learned potential and then loosely by DFT, which in a few left the potential's cell as it was.", "In our tests the cohesive energies of 22 transition metals missed by 0.4 eV per atom on average, and a compound carries its elements' errors in proportion.", "The states at the Fermi level are averaged over about 0.1 eV.", "The formation energy is relative to hcp Mg, fcc Rh and black P (measured enthalpies usually start from red P or else from white P, which lies higher).", "Our list of phases has no other structure of this formula, so none was compared."], "structure": {"cell": {"a": 6.1, "b": 6.877, "c": 5.446}, "sites": [["Mg", "4c", 0.0189, 0.25, 0.0737], ["Rh", "8d", 0.1695, 0.5418, 0.3374], ["P", "4c", 0.1163, 0.25, 0.566]], "relaxed_in": "r²SCAN", "before_relaxation": {"source": "a calculated one from the Open Quantum Materials Database", "space_group": "Pnma", "cell": {"a": 6.123, "b": 6.939, "c": 5.505}, "sites": [["Mg", "4c", 0.0182, 0.25, 0.0745], ["Rh", "8d", 0.1706, 0.5413, 0.3363], ["P", "4c", 0.1158, 0.25, 0.5661]]}}, "values": {"formation_energy_eV_per_atom": -0.785, "energy_above_hull_meV_per_atom": 0, "cohesive_energy_eV_per_atom": 4.78, "band_gap_eV": 0.0, "states_at_fermi_level_per_eV_per_atom": 0.37, "unenhanced_sommerfeld_coefficient_mJ_per_K2_per_mol_of_atoms": 0.87, "density_g_per_cm3": 7.59, "volume_Å3_per_atom": 14.28, "magnetic_order": "none", "dimensions_of_bonding": 3, "is_polar": false, "nearest_neighbours_Å": {"Rh–P": 2.32, "Mg–P": 2.57}, "neighbours": {"Mg": "3 P (1 at 2.57, 1 at 2.75 and 1 at 2.83 Å) and 8 Rh at 2.63 to 2.97 Å", "Rh": "3 P (1 at 2.32, 1 at 2.38 and 1 at 2.44 Å), 4 Mg at 2.63 to 2.97 Å and 4 Rh (1 at 2.78, 1 at 2.86 and 2 at 2.95 Å)", "P": "6 Rh (2 at 2.32, 2 at 2.38 and 2 at 2.44 Å) and 3 Mg (1 at 2.57, 1 at 2.75 and 1 at 2.83 Å)"}, "shortest_distances_of_other_pairs_Å": {"Mg–Mg": 3.54}, "lowest_mixture_of_other_formulas": [{"formula": "Mg3Rh5P2", "space_group": "P4/mbm", "share_of_atoms": 0.5, "formation_energy_eV_per_atom": -0.736, "structure_is_from": "Alexandria"}, {"formula": "Mg4Rh4P3", "space_group": "C2/c", "share_of_atoms": 0.275, "formation_energy_eV_per_atom": -0.817, "structure_is_from": "our own calculations"}, {"formula": "Rh2P", "space_group": "Fm-3m", "share_of_atoms": 0.225, "formation_energy_eV_per_atom": -0.844, "structure_is_from": "the Materials Project"}], "energy_above_that_mixture_meV_per_atom": -3}, "notes_on_the_results": {"notes": ["Through its 3 P, Mg shares edges with 2 Rh, and corners with 6 Mg (Mg–P–Mg 85 to 155°) and 14 Rh. Through its 3 P, Rh shares edges with 1 Mg and 2 Rh, and corners with 7 Mg and 11 Rh (Rh–P–Rh 75 to 138°).", "The relaxed crystal is itself among the listed phases, one from OQMD.", "No lower state came from starting with parallel spins."]}, "run_times": {"relaxation_and_ground_state": ["The learned potential PET-MAD, first guess at the structure, which DFT may not use (16 atoms): 10 s on 4 vCPUs (AMD EPYC).", "r²SCAN single point, 2 runs (16 atoms): 18 s (48 k-points, spin-polarised) and 18 s (150 k-points, light settings) on 4 vCPUs (AMD EPYC).", "r²SCAN single point, 3 runs (16 atoms): from 9 s (150 k-points, spin-polarised, light settings) to 12 s (420 k-points) on 16 vCPUs (AMD EPYC), summing to 30 s.", "r²SCAN relaxation (16 atoms, 160 k-points, 5 steps): 11 s on 16 vCPUs (AMD EPYC).", "r²SCAN single point with band energies (16 atoms, 200 k-points, bands at 190 k-points): 12 s on 16 vCPUs (AMD EPYC).", "Together these used 17 vCPU-minutes."]}}